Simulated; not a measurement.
{"formula": "LiScSiO4", "space_group": "Pnma", "property": "band gap", "method": {"name": "HSE06, without phonons or spin–orbit coupling, but for the values that name the coupling", "program": "dft"}, "structure": {"cell": {"a": 10.414, "b": 5.97, "c": 4.807}, "sites": [["Li", "4a", 0, 0, 0], ["Sc", "4c", 0.2256, 0.25, 0.4924], ["Si", "4c", 0.4094, 0.25, 0.9314], ["O", "4c", 0.0528, 0.25, 0.699], ["O", "4c", 0.4004, 0.25, 0.2646], ["O", "8d", 0.1679, 0.5393, 0.2824]], "relaxed_in": "r²SCAN", "starting_structure": "a measured one from the Crystallography Open Database"}, "values": {"band_gap_eV": 6.65, "gap_type": "direct", "valence_top_at": "Γ", "conduction_bottom_at": "Γ", "least_direct_gap_eV": 6.65, "band_gap_with_spin_orbit_eV": 6.65}, "ground_state": {"method": "r²SCAN", "program": "dft", "energy_above_hull_meV_per_atom": 0, "band_gap_eV": 5.29, "magnetic_order": "none"}, "notes_on_the_results": {"notes": ["Spin–orbit coupling doesn't change the gap in r²SCAN on this structure, and so is taken not to change HSE06's."], "on_the_method": {"known_error": "In our tests on 19 crystals other than halides to which it gave over 6 eV, HSE06 missed the measured gap, mostly an edge of absorption, by 0.65 eV on average, and was usually too narrow."}}, "run_times": {"this_property": ["HSE06 single point with band energies (28 atoms, 16 k-points, bands at 4 k-points): 14 s on 16 vCPUs (AMD EPYC).", "r²SCAN+SOC single point with band energies (28 atoms, 36 k-points, with a search for the band edges over many further k-points): 13 s on 16 vCPUs (AMD EPYC).", "Together these used 7.2 vCPU-minutes.", "Of these, the runs added for a study of the band edges with spin–orbit coupling (methods run: r²SCAN+SOC) used 3.5 vCPU-minutes.", "A calculation may also rest on runs that weren't added for it."]}}